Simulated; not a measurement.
{"formula": "Cu2IrO6", "space_group": "Pnnm", "property": "Bader charges", "method": {"name": "r²SCAN, with Bader's analysis of the density", "program": "our DFT code", "known_error": "In our tests on over 100 crystals, our DFT code's and VASP's mean charges of an element differed by 0.01 e in the median, and by about 0.3 e at most, in perchlorates, where our DFT code's match a calculation with all the electrons."}, "notes": ["A Bader charge is not an oxidation state: in a salt it's usually smaller, and in an alloy it also counts how the atoms share the space.", "Our own script averages the atoms' charges, and gives any maximum of the density on a bond between two like atoms of a non-metal or metalloid to those atoms.", "Electrons between the atoms, as in an electride, count as an atom's unless the density has a maximum there.", "The values leave out spin–orbit coupling.", "The remaining notes are on the crystal's structure and ground state.", "r²SCAN binds monovalent Cu in oxides too weakly against divalent Cu and the metal, by about 0.1 eV for each Cu atom in our test against measurement. So it makes Cu₂O unstable against CuO and Cu, though the real one is stable."], "caution": "The crystal's structure or ground state is in some doubt; see the notes after the results.", "values": {"mean_charges_e": {"Cu": 1.39, "Ir": 2.26, "O": -0.84}, "mean_basin_volumes_Å3": {"Cu": 7.9, "Ir": 10.6, "O": 11.2}}, "structure": {"cell": {"a": 4.377, "b": 5.331, "c": 8.04}, "sites": [["Cu", "4e", 0, 0, 0.1823], ["Ir", "2c", 0, 0.5, 0], ["O", "4g", 0.2032, 0.1645, 0], ["O", "8h", 0.2446, 0.6491, 0.164]], "relaxed_in": "r²SCAN", "starting_structure": "a calculated one from the Alexandria database"}, "ground_state": {"method": "r²SCAN", "program": "our DFT code", "energy_above_hull_meV_per_atom": 118, "magnetic_order": "none"}, "notes_on_the_results": {"notes": ["The remaining notes are on the crystal's structure and ground state.", "By the formula's charges, there are holes on its Cu or its anions, which r²SCAN may spread too far. So the real crystal may have moments or a gap, as most other salts with such holes do in our calculations."]}, "run_times": {"this_property": ["Our DFT code, r²SCAN single point with Bader charges (18 atoms, 480 k-points): 15 s on 16 vCPUs (AMD EPYC)."]}}